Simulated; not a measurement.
{"formula": "Fe2Rh", "space_group": "P-3m1", "property": "electric field gradients and quadrupole couplings", "method": {"name": "r²SCAN", "program": "dft", "known_error": "In our tests on 74 crystals, none a known magnet or with a U, 83 quadrupole couplings lay typically 10% from the measured ones, but small ones can be far off, and in four salts with nearly degenerate d orbitals Fe's Mössbauer splittings were mostly 1.6 to 3 times too large."}, "notes": ["The gradients are for atoms at rest. Vzz is the tensor's principal value of largest size. A site's number counts its element's sites in the structure's order.", "The gradients are those of the magnetic state, whose order, uneven filling of the orbitals or slight distortion can give a site a gradient or an asymmetry that the structure's symmetry forbids. Where it makes a site's atoms differ, the largest is given.", "The remaining notes are on the crystal's structure and ground state.", "r²SCAN puts the magnetic metals Cr, Fe and Co too low in energy beside many of their compounds, so one that has been made can seem unstable, most of all where that element is among its competing phases.", "r²SCAN can give a metal moments that are too large, or that the real one lacks, and can choose the wrong order."], "caution": "Some of these results are doubtful; see the notes after them.", "values": {"sites": {"Fe1": {"Vzz_1e21_V_per_m2": 1.28, "asymmetry": 0.0, "Vzz_axis": "along c (towards a neighbouring Fe)"}, "Fe2": {"Vzz_1e21_V_per_m2": -0.74, "asymmetry": 0.0, "Vzz_axis": "along c (towards a neighbouring Fe)"}, "Fe3": {"Vzz_1e21_V_per_m2": 0.35, "asymmetry": 0.0, "Vzz_axis": "along c (towards a neighbouring Rh)"}, "Rh": {"Vzz_1e21_V_per_m2": null}}}, "structure": {"cell": {"a": 4.173, "c": 5.125}, "sites": [["Fe", "1a", 0, 0, 0], ["Fe", "1b", 0, 0, 0.5], ["Fe", "2d", "1/3", "2/3", 0.1588], ["Rh", "2d", "1/3", "2/3", 0.6668]], "relaxed_in": "r²SCAN", "starting_structure": "a calculated one from the Alexandria database"}, "ground_state": {"method": "r²SCAN", "program": "dft", "energy_above_hull_meV_per_atom": 2, "magnetic_order": "ferromagnetic"}, "notes_on_the_results": {"notes": ["In 10²¹ V/m², Vzz comes out as −0.16 (asymmetry 0.00) at Rh. That isn't given as a value, since it changes much with the k-points.", "At Fe3, a coarser mesh of k-points changes the gradient by 7%.", "By Löwdin's projections, Fe1's d orbitals hold 6.80 electrons, and dxy + dx²−y² − (dxz + dyz)/2 − dz² is +0.05, with z along the axis of Vzz; Fe2's d orbitals hold 6.51 electrons, and dxy + dx²−y² − (dxz + dyz)/2 − dz² is −0.12, with z along the axis of Vzz; Fe3's d orbitals hold 6.53 electrons, and dxy + dx²−y² − (dxz + dyz)/2 − dz² is +0.05, with z along the axis of Vzz. These counts move charge from anions to cations, so they compare only between sites with like neighbours, and to about 0.03 electron. A positive imbalance makes Vzz more positive, but uneven p orbitals, which aren't counted, often outweigh it.", "The remaining notes are on the crystal's structure and ground state.", "The ground state leaves out spin–orbit coupling, which is strong on Rh, and can change or remove the moments, and with them the order and any gap."]}, "run_times": {"this_property": ["r²SCAN single point with electric field gradients, 2 runs (6 atoms, spin-polarised): 37 s (2,250 k-points) and 45 s (6,174 k-points) on 16 vCPUs.", "r²SCAN single point (6 atoms, 1,152 k-points, spin-polarised): 2.1 min on 4 vCPUs (Intel Xeon).", "Together these used 30 vCPU-minutes."]}}